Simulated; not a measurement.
{"title": "A matched pair for the selective deposition of HfO₂: HfCl₄, with hexyne as the inhibitor, on TiN(100) and on SiO₂", "precursor": "HfCl₄ [hafnium tetrachloride]", "inhibitor": "hexyne [3-hexyne]", "co-reactant": "H₂O [water]", "series": ["Selective deposition: HfCl₄ [hafnium tetrachloride], after hexyne [3-hexyne], on two surfaces. The first is each member in turn, and the second is amorphous SiO₂ with 4.1 OH per nm²", "Selective deposition: each precursor, after hexyne [3-hexyne], on two surfaces. The first is bare TiN(100), and the second is amorphous SiO₂ with 4.1 OH per nm²", "Selective deposition: HfCl₄ [hafnium tetrachloride], after each inhibitor, on two surfaces. The first is bare TiN(100), and the second is amorphous SiO₂ with 4.1 OH per nm²"], "method": "Plane-wave PAW DFT, on periodic slabs. Learned potentials quenched any glass and proposed the poses and paths, and r²SCAN+rVV10 refined the lowest, so it gives the structures, bond lengths and charges. The other functionals' energies are single points on those structures, with hybrids only where the slab has a gap. A lower pose or path may exist, and only a few sorts of first reaction were searched. On a layer those were up to three sorts at what is left of the surface, and one attack on the inhibitor.", "known_errors": "Such calculations failed our test of whether they predict a measured selectivity. A kinetic rule, which we fixed beforehand, turned their energies into a call of growth on one surface, on the other, or with no selectivity. It was right for 22 of 50 published cases (44%), where always saying “no selectivity” is right for 25. Of the 25 selective cases it got 6 and had 3 backwards, and it called 9 of the other 25 selective. Where all the functionals agreed it was right for 19 of 38. On 24 further cases it got 11, as does that same guess. This tests the slabs, the energies and that rule together, and says nothing of any one energy's accuracy. The simpler comparisons of rates that are given here weren't tested themselves, and neither they nor the methods' agreement should be read as a forecast of whether or where a film grows. Each surface is one small, ideal patch, which is taken to stay as it is. A rate is that of the most reactive site that was found, however scarce, so a face with few such sites can seem as reactive as one with many. Steps, grain boundaries, dirt, later reactions, the precursor's decomposition in the gas and the growth of nuclei are left out, so a ratio of first steps' rates isn't a film's selectivity. This method's transition states missed our check against measurements: r²SCAN+rVV10 put 18 of 19, mostly of small molecules on silicon and metals, lower against the gas than experiments do, and was off by 0.38 eV on average (76% of their mean size, or 3.7 decades in a rate at 250 °C), and rev-vdW-DF2 by 0.30 eV (59%). A second check judged r²SCAN+rVV10's mean errors by pass marks that we fixed beforehand. Its measurements are mostly of small molecules, and its desorptions mostly of weakly bound ones, near 200 K. The 55 free-energy barriers to desorption from metals were 22% off, mostly too high, which passes, but is no better than guessing one value for all (rev-vdW-DF2 was 30% off, mostly too low, and misses). Without Au and Ag r²SCAN+rVV10's error is 32%, which would miss. The 31 on bare oxides and graphite were 18% off, which passes (rev-vdW-DF2 was 29% off, and misses). The 20 prefactors of desorption were 1.5 decades off, mostly too high, which only just passes, but is no better than guessing one value for all. The 16 free-energy barriers to a first reaction on metals were 26% off, mostly too low, which misses (rev-vdW-DF2 was 26% off, mostly too low, and misses). The 14 free-energy barriers to a layer's decomposition on metals were 51% off, mostly too high, which misses, and is no better than guessing one value for all (rev-vdW-DF2 was 50% off, and misses). The worst was four times too high, in a perfect layer that left its fragments no free site, and 3 more layers gave no value. The 10 chances that a precursor reacts at a collision were 4.2 decades off, too high in 8, which misses, and is no better than guessing one value for all (rev-vdW-DF2 was 4.0 decades off, too high in 8, and misses). About half of those references are our estimates from the dose that saturates a face, whereas the calculation is for its best site. The 12 chances that H₂ or CH₄ reacts at a collision with a metal were 1.6 decades off, too high in 12, which passes (rev-vdW-DF2 was 1.0 decades off, too high in 10, and passes). The 43 full layers' densities were 27% off, which misses. On metals the outcome was right for 42 of 43 molecules that react on heating, and 18 of 27 that leave whole, which misses. Another 5 of its slowest cases hadn't ended. No rate was checked for a precursor of Mo, Ru or Hf, on a native oxide, or for any precursor on a layer. The SiO₂ slab isn't in its lowest form. The values here count from the slab as it was prepared, unless they say otherwise.", "definitions": "Energies are electronic ones, in eV, with no zero-point term. A binding energy, a top and a reaction energy count from the surface and the molecule apart, and are negative where they lie lower. A reaction's top is its highest saddle, or what stands in for one, and its products may lie higher still. Its barrier is that top above the whole molecule's bound state, as it's given. No barrier was searched between that state and the gas or a path's start, so the desorption barrier is taken as the binding's size. A reaction's values are those of the site where its path was followed, and its product may lie lower at another. A table of the fastest reaction's rates takes each method's own fastest at each temperature. But on a layer each reaction's way in from the gas was followed too, and gives the top where it's the harder step. A layer's loss counts from the intact layer, with any co-reactant apart. It's that of one of the better-held molecules, so a weaker one may go sooner, and the last ones later. A method that has no value for it is given r²SCAN+rVV10's in the fates. Those and the uptakes are a freshly dosed layer's, before any co-reactant. A star marks what is bound to the surface, and ·H a molecule or ligand that has taken up a hydrogen.", "rates": {"about": "Rates are by transition-state theory, from each named method's energies on r²SCAN+rVV10's structures, with a value for each temperature. The spread is the range of the methods' logarithms. rev-vdW-DF2 and optB88-vdW are close kin, so their agreement shows little. Gases are ideal, with their translation, rigid rotation, symmetry number and spin. Calculated vibrations are r²SCAN+rVV10's harmonic ones, of the whole molecule and of the surface's light atoms that it engages. A small imaginary one counts as real, and any under 50 cm⁻¹ is raised to that. Vibrations from the clean face are r²SCAN+rVV10's harmonic ones for the same sort of state without the inhibitor, so they leave out any entropy that crowding takes. Estimated vibrations come from a rule of ours, which turns a gas's rigid motions into soft vibrations and is fitted to calculated ones, so their prefactors are only typical ones. On 919 calculated states, most of them outside that fit, it misses the free energy's thermal part by 12% on average (about 13-fold in a rate at 280 °C), and by far more with bulky ligands, so it's shifted to match a like calculated state where there is one. Every site is taken to cover 0.2 nm², to match the calculated one, to ignore its neighbours and to trap each molecule that strikes it while it's empty. Desorption follows from that by detailed balance. “At once” marks a constant over kT/h, about 10¹³ s⁻¹, where this theory fails and no spread is given. A reaction's rate is how fast an unreacted site is converted for good, if that were its only reaction. A product can fall back until its by-product leaves, or until a further step uses it up, which is assumed to take a second. Only the time that a site spends unreacted is counted, so a rate can exceed that step's. A layer's group that leaves as a molecule counts as lost only once it's in the gas. An H atom that splits off an arriving molecule on a metal is assumed not to return. The rate includes the wait for a molecule, so it can't exceed the collisions, and methods that all reach that limit may still differ on the barrier. Tunnelling, other conformers and a weakly bound molecule's free gliding are left out, so the spread isn't the whole error. These are single steps on an ideal face, and not rates of growth.", "celsius": [150, 250, 350], "pressures_Pa": {"precursor": 10, "inhibitor": 100, "co-reactant": 100}}, "surfaces": {"TiN(100)": {"is": "bare TiN(100)", "work_function_eV": {"r²SCAN+rVV10": 2.79}}, "SiO₂": {"is": "amorphous SiO₂ with 4.1 OH per nm²", "note": "This is one patch of 1.5 nm² of one glass, whose sites differ from each other and from other patches'. It has strained small rings, and hollows about 5 Å deep.", "slab's_band_edges_from_the_vacuum_eV": {"r²SCAN+rVV10": {"highest_filled": -8.15, "lowest_empty": -1.93}, "HSE06-D3(BJ)": {"highest_filled": -9.09, "lowest_empty": -1.75}}}}, "precursor_on_the_clean_surfaces": {"TiN(100)": {"cell": "1.16 nm², 104 atoms before the gas, 3×3 k-points and 510 eV", "whole_molecule": {"shortest_distances_Å": {"its Hf to the face's N": 2.02, "its Cl to the face's Ti": 2.61}, "its_most_stretched_bond": "Hf–Cl, by 7%", "bader_charge_of_the_bound_molecule_e": -0.6, "binding_energy_eV": {"r²SCAN+rVV10": -3.68, "rev-vdW-DF2": -3.2, "optB88-vdW": -3.35, "spread": "0.48 eV (13%)"}, "vibrations": "calculated", "desorption": {"log10_prefactor_per_second_at_250_C": 18.3, "log10_rate_constant_per_second": {"r²SCAN+rVV10": [-24.1, -16.0, -10.5], "rev-vdW-DF2": [-18.4, -11.3, -6.6], "optB88-vdW": [-20.2, -12.8, -7.8], "spread": [5.7, 4.7, 3.9]}}}, "fastest_reaction_by_r²SCAN+rVV10_at_250_C": {"equation": "HfCl₄ → HfCl₃* + Cl*", "doubts": ["Some of these results are doubtful; see the notes after them."], "sort": "scission of its Hf–Cl bond", "lengths_at_its_top_Å": {"Hf–Cl, parting": 3.93}, "bader_charge_of_the_gas's_atoms_at_its_end_e": -0.65, "barrier_eV": {"r²SCAN+rVV10": 1.63, "rev-vdW-DF2": 1.53, "optB88-vdW": 1.51, "spread": "0.12 eV (7%)"}, "top_eV": {"r²SCAN+rVV10": -2.05, "rev-vdW-DF2": -1.67, "optB88-vdW": -1.84, "spread": "0.38 eV (19%)"}, "reaction_energy_eV": {"r²SCAN+rVV10": -2.14, "rev-vdW-DF2": -1.76, "optB88-vdW": -1.93, "spread": "0.38 eV (18%)"}, "vibrations": "calculated", "log10_prefactor_per_second_at_250_C": 13.5, "notes_on_the_results": {"doubts": ["By r²SCAN+rVV10 at 250 °C its product mostly falls back, so its rate rests on the assumed further step, and would be higher if that is quicker."]}}, "log10_rate_of_the_fastest_reaction_per_site_per_second": {"r²SCAN+rVV10": [-16.9, -13.4, -11.0], "rev-vdW-DF2": [-15.7, -12.4, -10.2], "optB88-vdW": [-15.5, -12.2, -10.0], "spread": [1.4, 1.2, 1.0]}}, "SiO₂": {"cell": "1.45 nm², 101 atoms before the gas, 1×1 k-points and 540 eV", "whole_molecule": {"shortest_distances_Å": {"its Hf to the face's O": 2.32, "its Cl to the face's H": 2.36}, "its_most_stretched_bond": "Hf–Cl, by 6%", "bader_charge_of_the_bound_molecule_e": -0.04, "binding_energy_eV": {"r²SCAN+rVV10": -1.32, "rev-vdW-DF2": -1.03, "optB88-vdW": -1.28, "HSE06-D3(BJ)": -1.36, "ωB97M-V": -1.44, "spread": "0.41 eV (31%)"}, "vibrations": "calculated", "desorption": {"log10_prefactor_per_second_at_250_C": 17.4, "log10_rate_constant_per_second": {"r²SCAN+rVV10": [3.0, 5.7, 7.6], "rev-vdW-DF2": [6.4, 8.5, 9.9], "optB88-vdW": [3.5, 6.2, 8.0], "HSE06-D3(BJ)": [2.5, 5.4, 7.3], "ωB97M-V": [1.6, 4.6, 6.7], "spread": [4.8, 3.9, 3.2]}}}, "fastest_reaction_by_r²SCAN+rVV10_at_250_C": {"equation": "O–H* + HfCl₄ → O–HfCl₃* + HCl", "sort": "exchange of its Cl with the face's O–H", "lengths_at_its_top_Å": {"O–H, parting": 1.39, "H–Cl, forming": 1.43, "Hf–O, forming": 2.1}, "barrier_eV": {"r²SCAN+rVV10": 0.59, "rev-vdW-DF2": 0.57, "optB88-vdW": 0.59, "HSE06-D3(BJ)": 0.63, "ωB97M-V": 0.72, "spread": "0.15 eV (25%)"}, "top_eV": {"r²SCAN+rVV10": -0.73, "rev-vdW-DF2": -0.47, "optB88-vdW": -0.69, "HSE06-D3(BJ)": -0.73, "ωB97M-V": -0.72, "spread": "0.26 eV (36%)"}, "reaction_energy_with_the_by_product_in_the_gas_eV": {"r²SCAN+rVV10": -0.56, "rev-vdW-DF2": -0.43, "optB88-vdW": -0.59, "HSE06-D3(BJ)": -0.66, "ωB97M-V": -0.67, "spread": "0.24 eV (43%)"}, "desorption_barrier_of_the_by_product_eV": {"r²SCAN+rVV10": 0.5, "rev-vdW-DF2": 0.4, "optB88-vdW": 0.49, "HSE06-D3(BJ)": 0.43, "ωB97M-V": 0.49, "spread": "0.10 eV (20%)"}, "vibrations": "calculated", "log10_prefactor_per_second_at_250_C": 12.5}, "log10_rate_of_the_fastest_reaction_per_site_per_second": {"r²SCAN+rVV10": [4.2, 4.1, 4.0], "rev-vdW-DF2": [4.1, 3.7, 3.1], "optB88-vdW": [4.2, 4.1, 4.0], "HSE06-D3(BJ)": [4.2, 4.1, 4.0], "ωB97M-V": [4.1, 4.1, 4.0], "spread": [0.1, 0.4, 0.9]}}}, "inhibitor_on_the_clean_surfaces": {"TiN(100)": {"cell": "1.16 nm², 104 atoms before the gas, 3×3 k-points and 510 eV", "whole_molecule": {"shortest_distances_Å": {"its C to the face's Ti": 2.04}, "its_most_stretched_bond": "C–C, by 9%", "bader_charge_of_the_bound_molecule_e": -0.81, "binding_energy_eV": {"r²SCAN+rVV10": -1.14, "rev-vdW-DF2": -0.75, "optB88-vdW": -0.95, "spread": "0.39 eV (34%)"}, "vibrations": "calculated", "desorption": {"log10_prefactor_per_second_at_250_C": 17.9, "log10_rate_constant_per_second": {"r²SCAN+rVV10": [4.8, 7.4, 9.0], "rev-vdW-DF2": [9.4, 11.1, 12.2], "optB88-vdW": [7.0, 9.1, 10.5], "spread": [4.6, 3.7, 3.2]}}}, "fastest_reaction_by_r²SCAN+rVV10_at_250_C": {"equation": "hexyne → C₆H₉* + H*, by C–H scission, on the face's metal atoms", "doubts": ["Some of these results are doubtful; see the notes after them."], "sort": "scission of one of its C–H bonds on the face's metal atoms", "lengths_at_its_top_Å": {"C–H, parting": 1.64}, "bader_charge_of_the_gas's_atoms_at_its_end_e": -1.1, "barrier_eV": {"r²SCAN+rVV10": 1.34, "rev-vdW-DF2": 1.21, "optB88-vdW": 1.23, "spread": "0.13 eV (10%)"}, "top_eV": {"r²SCAN+rVV10": 0.21, "rev-vdW-DF2": 0.46, "optB88-vdW": 0.28, "spread": "0.25 eV (119%)"}, "reaction_energy_eV": {"r²SCAN+rVV10": -0.83, "rev-vdW-DF2": -0.46, "optB88-vdW": -0.69, "spread": "0.37 eV (45%)"}, "vibrations": "calculated", "log10_prefactor_per_second_at_250_C": 13.6, "notes_on_the_results": {"doubts": ["By r²SCAN+rVV10 at 250 °C its H could return within a second, so its rate holds only if that H is carried off.", "Its reaction energy is that of a lower form of the product, to which no way was calculated."]}}, "log10_rate_of_the_fastest_reaction_per_site_per_second": {"r²SCAN+rVV10": [-0.8, 0.0, 0.2], "rev-vdW-DF2": [-3.1, -2.4, -1.8], "optB88-vdW": [-1.0, -0.6, -0.4], "spread": [2.3, 2.4, 2.0]}, "other_reactions": [{"equation": "hexyne → C₆H₁₀*, with new covalent bonds", "r²SCAN+rVV10": {"top_eV": -0.08, "reaction_energy_eV": -0.85}, "notes_on_the_results": {"doubts": ["At 250 °C its product mostly falls back."]}}, {"equation": "hexyne → C₆H₉* + H*, by C–H scission, with the H going to the face's N", "r²SCAN+rVV10": {"top_eV": 0.12, "reaction_energy_eV": -0.33}, "notes_on_the_results": {"doubts": ["At 250 °C its product mostly falls back."]}}]}}, "inhibitor_layers": {"TiN(100)": {"form": "a layer of C₆H₉ from hexyne, held by C–Ti bonds (hexyne → C₆H₉* + ½ H₂)", "doubts": ["Some of these results are doubtful; see the notes after them."], "molecules_in_the_cell": 5, "molecules_per_nm2": 2.8, "height_Å": 5.1, "bonds_to_the_face": {"C–Ti": {"for_each_molecule": 2.0, "mean_Å": 2.38}}, "share_of_the_face_hidden_from_above": 0.89, "widest_opening_from_above_Å": 1.5, "widest_opening_with_one_missing_Å": 4.6, "energy_of_adding_the_first_eV": {"r²SCAN+rVV10": -0.92, "rev-vdW-DF2": -0.7, "optB88-vdW": -0.86, "spread": "0.22 eV (24%)"}, "loss_by_H₂O": {"equation": "C₆H₉* + H₂O → hexyne + OH*", "doubts": ["Some of these results are doubtful; see the notes after them."], "top_eV": {"r²SCAN+rVV10": -0.57, "rev-vdW-DF2": -0.47, "optB88-vdW": -0.49, "spread": "0.10 eV (18%)"}, "reaction_energy_with_the_by_product_in_the_gas_eV": {"r²SCAN+rVV10": -0.21, "rev-vdW-DF2": -0.23, "optB88-vdW": -0.1, "spread": "0.13 eV (62%)"}, "vibrations": "calculated", "log10_rate_per_molecule_per_second": {"r²SCAN+rVV10": [4.4, 5.7, 5.6], "rev-vdW-DF2": [5.7, 5.7, 5.4], "optB88-vdW": [3.6, 5.6, 5.5], "spread": [2.1, 0.1, 0.2]}, "notes_on_the_results": {"doubts": ["The layer is crowded, in that its weakest molecule gains 0.4 eV less than a lone one in r²SCAN+rVV10. Any one molecule's loss can relieve that, so a fast loss may only thin the layer."]}}, "notes_on_the_results": {"doubts": ["The program warned of the cell with 1 molecule (density in vacuum).", "The program warned of the cell with 2 molecules (density in vacuum).", "The program warned of the cell with 3 molecules (density in vacuum).", "The program warned of the cell with 4 molecules (density in vacuum).", "The program warned of the cell with 5 molecules (density in vacuum).", "The program warned of the cell with 6 molecules (density in vacuum).", "The program warned of the layer with a hole (density in vacuum)."]}}, "SiO₂": {"form": "a layer of C₆H₁₁ from hexyne, held by C–O bonds, in place of some of the face's H (hexyne + H* → C₆H₁₁*)", "doubts": ["Some of these results are doubtful; see the notes after them."], "molecules_in_the_cell": 5, "molecules_per_nm2": 3.4, "height_Å": 4.4, "bonds_to_the_face": {"C–O": {"for_each_molecule": 1.0, "mean_Å": 1.39}}, "share_of_the_face_hidden_from_above": 0.94, "widest_opening_from_above_Å": 1.2, "widest_opening_with_one_missing_Å": 4.1, "face's_protons_left_in_the_cell": {"O–H": 1}, "energy_of_adding_the_first_eV": {"r²SCAN+rVV10": -1.68, "rev-vdW-DF2": -1.61, "optB88-vdW": -1.79, "HSE06-D3(BJ)": -1.78, "ωB97M-V": -1.64, "spread": "0.18 eV (11%)"}, "notes_on_the_results": {"doubts": ["By r²SCAN+rVV10 this form wouldn't be taken up in 100 s at 100 Pa and then stay for a second, between 100 and 300 °C, so the layer may not form.", "The layer with a hole lies 0.3 eV above the best packing of as many molecules, and one of its face's atoms is 1.6 Å from its place on the clean face. So the hole may be more reactive than a site that was never filled."]}}}, "precursor_on_a_full_layer": {"TiN(100)": {"cell": "1.78 nm², with 235 atoms in the slab and its layer, 2×2 k-points and a cutoff of 510 eV", "whole_molecule": {"shortest_distances_Å": {"its Hf to an inhibitor's H": 2.48}, "height_of_its_Hf_above_the_undisturbed_layer's_highest_heavy_atom_Å": 1.6, "bader_charge_of_the_bound_molecule_e": -0.02, "binding_energy_eV": {"r²SCAN+rVV10": -0.45, "rev-vdW-DF2": -0.35, "optB88-vdW": -0.55, "spread": "0.20 eV (44%)"}, "vibrations": "estimated", "desorption": {"log10_rate_constant_per_second": {"r²SCAN+rVV10": [12.5, "at once", "at once"], "rev-vdW-DF2": ["at once", "at once", "at once"], "optB88-vdW": [11.3, 12.3, 13.0]}}}, "reactions": "No attack on the inhibitor was searched, since none of the usual sorts suits it and this precursor. The products of scission of its Hf–Cl bond didn't keep their bonds as DFT relaxed them."}, "SiO₂": "It wasn't calculated, since this layer isn't shown to stay at any of these temperatures, by any of the methods."}, "precursor_on_a_layer_with_one_molecule_missing": {"TiN(100)": {"cell": "1.78 nm², with 220 atoms in the slab and its layer, 2×2 k-points and a cutoff of 510 eV", "not_searched": ["No attack on the inhibitor was searched, since none of the usual sorts suits it and this precursor."], "whole_molecule": {"shortest_distances_Å": {"its Cl to the face's Ti": 2.51, "its Hf to the face's N": 2.18}, "height_of_its_Hf_above_the_undisturbed_layer's_highest_heavy_atom_Å": -2.3, "bader_charge_of_the_bound_molecule_e": -0.51, "binding_energy_eV": {"r²SCAN+rVV10": -2.06, "rev-vdW-DF2": -1.63, "optB88-vdW": -1.84, "spread": "0.43 eV (21%)"}, "vibrations": "estimated", "desorption": {"log10_prefactor_per_second_at_250_C": 18.0, "log10_rate_constant_per_second": {"r²SCAN+rVV10": [-5.8, -1.2, 1.9], "rev-vdW-DF2": [-0.6, 2.9, 5.3], "optB88-vdW": [-3.1, 0.9, 3.6], "spread": [5.2, 4.1, 3.4]}}}, "fastest_reaction_by_r²SCAN+rVV10_at_250_C": {"equation": "HfCl₄ → HfCl₃* + Cl*", "doubts": ["Some of these results are doubtful; see the notes after them."], "sort": "scission of its Hf–Cl bond", "lengths_at_its_top_Å": {"Hf–Cl, parting": 3.89}, "barrier_eV": {"r²SCAN+rVV10": 0.9, "rev-vdW-DF2": 0.88, "optB88-vdW": 0.86, "spread": "0.04 eV (4%)"}, "top_eV": {"r²SCAN+rVV10": -1.16, "rev-vdW-DF2": -0.75, "optB88-vdW": -0.98, "spread": "0.41 eV (35%)"}, "reaction_energy_eV": {"r²SCAN+rVV10": -1.25, "rev-vdW-DF2": -0.8, "optB88-vdW": -1.0, "spread": "0.45 eV (36%)"}, "vibrations": "from the clean face and estimated", "log10_prefactor_per_second_at_250_C": 13.1, "notes_on_the_results": {"doubts": ["By r²SCAN+rVV10 at 250 °C its product mostly falls back, so its rate rests on the assumed further step, and would be higher if that is quicker."]}}, "log10_rate_of_the_fastest_reaction_per_site_per_second": {"r²SCAN+rVV10": [-9.1, -7.2, -5.8], "rev-vdW-DF2": [-9.4, -7.4, -7.3], "optB88-vdW": [-9.4, -7.4, -6.2], "spread": [0.3, 0.2, 1.5]}}, "SiO₂": "It wasn't calculated, since this layer isn't shown to stay at any of these temperatures, by any of the methods."}, "comparison": {"about": "These are calculated steps on ideal slabs, and no forecast of whether or where a film grows, even where the methods agree. A rule that we built on such steps called 22 of 50 published cases of selective deposition rightly (44%), where always saying “no selectivity” gets 25. What follows comes from the same states as the rates above. The precursor's uptake is how often an empty site gains it for at least a second. Where the bound molecule stays that long, every collision is assumed to count, less any that a calculated saddle before that state turns back. Otherwise it's the collisions times the chance of its likeliest reaction that leaves its central atom there. It has a range where a product can fall back or carry that atom off, or where the whole molecule, if it ignored its neighbours, would fill most sites but leaves within a second, as the further step that uses that state up takes a second or no time. Where r²SCAN+rVV10 has a by-product leave within that second, its calculated exit is the further step, and gives no range. By our own criterion the inhibitor stays where a lone molecule takes the layer's form within 100 s at 100 Pa, and then can't return to the gas within a second. A form that loses an H to a metal, or an acidic one to a bare metallic nitride's N or a metal's adsorbed O (whose hop to the metal is assumed), stays instead unless it's over 0.2 eV uphill in free energy, with that H adsorbed or gone as H₂ at 0.1 Pa, and always where we lack the H's energy. The layer is then taken to be complete, unless heat removes one of its molecules, or takes one over the top of a scission on a metal (other than a β hydrogen's), within a second, which may only thin it, and the precursor then has no rate. Nor has it where a form that wouldn't last crosses such a top, or loses one of two fragments other than H, sooner than it returns to the gas. Otherwise, where no form stays the surface is taken to be clean, though a few molecules may still break there, and where only another form does, whose layer wasn't calculated, the precursor has no rate. A layer is full by our own cut-off on what a further molecule gains, and a missing molecule's site is as it was before the inhibitor came. Further bonds, cross-links and reactions of a molecule's leftover ligands are left out, and only a few sorts of loss were searched. A form that has given off a by-product is assumed not to return, though on a hydroxylated oxide it might, by taking a neighbouring OH's proton.", "the_inhibitor's_fate": {"TiN(100)": {"note": "These leave out its decomposition, which has no calculated rate.", "r²SCAN+rVV10": ["stays unless it decomposes", "stays unless it decomposes", "stays unless it decomposes"], "rev-vdW-DF2": ["reacts too slowly to stay", "reacts too slowly to stay", "stays but may not fill its layer"], "optB88-vdW": ["stays unless it decomposes", "stays unless it decomposes", "stays unless it decomposes"]}, "SiO₂": {"r²SCAN+rVV10": ["reacts too slowly to stay", "reacts too slowly to stay", "reacts too slowly to stay"], "rev-vdW-DF2": ["reacts too slowly to stay", "reacts too slowly to stay", "reacts too slowly to stay"], "optB88-vdW": ["reacts too slowly to stay", "reacts too slowly to stay", "reacts too slowly to stay"], "HSE06-D3(BJ)": ["reacts too slowly to stay", "reacts too slowly to stay", "reacts too slowly to stay"], "ωB97M-V": ["reacts too slowly to stay", "reacts too slowly to stay", "reacts too slowly to stay"]}}, "log10_of_the_precursor's_uptake_on_TiN(100)_over_that_on_SiO₂": {"without the inhibitor": {"r²SCAN+rVV10": [0.0, 0.0, 0.0], "rev-vdW-DF2": [0.1, 0.4, 1.0], "optB88-vdW": [0.0, 0.0, 0.1], "spread": [0.1, 0.4, 1.0]}}, "at_250_C": {"the inhibitor": "By r²SCAN+rVV10, on TiN(100) the inhibitor stays unless it decomposes, and on SiO₂ it reacts too slowly to stay. On TiN(100) the layer's form lasts only if the H that it loses is carried off. On TiN(100) H₂O removes a better-held molecule of the layer in about 10^-6 s (C₆H₉* + H₂O → hexyne + OH*, -0.2 eV). What that leaves can differ from the calculated gap. On TiN(100) no rate is given for the layer's loss by heat. By rev-vdW-DF2, on TiN(100) it reacts too slowly to stay.", "without the inhibitor": "By r²SCAN+rVV10, on TiN(100) the precursor binds by 3.7 eV and stays, and is assumed to be taken up at every collision, which is an upper limit, as any barrier on its way in is left out. On SiO₂ the precursor is taken up by reacting (O–H* + HfCl₄ → O–HfCl₃* + HCl), at about 10^4 s⁻¹. Its calculated uptake is within tenfold on the two by all 3 methods. It's over 1 s⁻¹ on both by all 3 methods."}}, "run_times": {"about": "Measured hours of all the calculations that this pair draws on, most of which other records share. A card is a GPU.", "programs": ["dft", "dft", "PET-MAD-S 1.6.0", "simple-dftd3 1.7"], "r²SCAN+rVV10": {"core_hours": 1109.89}, "rev-vdW-DF2": {"core_hours": 107.03}, "optB88-vdW": {"core_hours": 131.89}, "HSE06-D3(BJ)": {"core_hours": 0.28, "card_hours": 0.11}, "ωB97M-V": {"core_hours": 0.9, "card_hours": 0.21}, "searches, and other runs": {"core_hours": 352.26, "card_hours": 0.17}}}